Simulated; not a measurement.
{"series": "A free film of rock salt (Fm-3m) AlN with (100) faces, at its crystal's own lattice, bare", "what_changes": "the thickness", "about": "These values are gathered from the members' own records, and the series may have further members that aren't given here. A pair of members is compared in the methods that have both. The methods disagree on it if two put it in opposite orders, each by more than any stated margin, and it's otherwise too close to tell if one is within that margin. Signs are counted likewise. A percentage is null where the mean size is within the margin. Agreement between methods doesn't show that they're right.", "quantities": [{"quantity": "the mean surface energy of its two faces, in J/m²", "methods_and_checks": ["Single points, in VASP unless another code is named, on r²SCAN+rVV10 structures that the learned potential PET-MAD searched, at 0 K with static nuclei. One-shot HSE06 is HSE06's energy and levels on r²SCAN+rVV10's orbitals, without self-consistency. r²SCAN+rVV10's bare surface energies, as means over Wulff shapes, against 17 measured on oxides, nearly all by calorimetry on powders: 28% off on average (our mark is 25%), and 7 are too large in size; the changes between them are 79% off (mark 50%), and 37 of 49 go the right way. This missed our marks. The measurements disagree too: monoclinic ZrO2 has 3.45 J/m² by its heat of solution (Radha et al., 2009), and 1.93 by that of adsorbing water (Drazin and Castro, 2015). r²SCAN+rVV10's shifts of the outer atoms, against 18 from diffraction on TiO2, Al2O3, MgO and ZnO: 64% off on average (our mark is 40%), and 12 are too large in size; 16 of 18 have the right sign. This missed our marks. A search with twice the effort, from another seed, found a lower form, by over 0.02 J/m², in 0 of 40 bare films that keep their phase. The largest gain was 0.00 J/m², or 0% of their mean surface energy. The records give the forms so found, but a film with no such start may have missed as much."], "members": [{"member": "4 layers", "r²SCAN+rVV10": 1.807, "r²SCAN": 1.541, "PBEsol": 1.513, "LDA": 1.71, "one-shot HSE06": 1.489, "HSE06": 1.489}, {"member": "5 layers", "r²SCAN+rVV10": 1.81, "r²SCAN": 1.541, "PBEsol": 1.513, "LDA": 1.71, "one-shot HSE06": 1.489, "HSE06": 1.489}, {"member": "6 layers", "r²SCAN+rVV10": 1.812, "r²SCAN": 1.541, "PBEsol": 1.513, "LDA": 1.709, "one-shot HSE06": 1.489, "HSE06": 1.489}, {"member": "8 layers", "r²SCAN+rVV10": 1.813, "r²SCAN": 1.54, "PBEsol": 1.512, "LDA": 1.708, "one-shot HSE06": 1.488, "HSE06": 1.488}, {"member": "9 layers", "r²SCAN+rVV10": 1.813, "r²SCAN": 1.539, "PBEsol": 1.51, "LDA": 1.709, "one-shot HSE06": 1.487}, {"member": "12 layers", "r²SCAN+rVV10": 1.812, "r²SCAN": 1.537, "PBEsol": 1.509, "LDA": 1.708, "one-shot HSE06": 1.486}], "agreement": {"margin": 0.02, "all methods": {"on_each_member's_sign": {"agree": 6, "disagree": 0}, "on_each_pair's_order": {"agree": 0, "disagree": 0, "too_close_to_tell": 15}}, "r²SCAN against r²SCAN+rVV10": {"on_each_member's_sign": {"agree": 6, "disagree": 0}, "on_each_pair's_order": {"agree": 0, "disagree": 0, "too_close_to_tell": 15}, "mean_difference": -0.271, "mean_absolute_difference_as_percent_of_the_mean_size": 15.0, "mean_absolute_difference_in_changes_between_members_as_percent_of_their_mean_size": null}, "PBEsol against r²SCAN+rVV10": {"on_each_member's_sign": {"agree": 6, "disagree": 0}, "on_each_pair's_order": {"agree": 0, "disagree": 0, "too_close_to_tell": 15}, "mean_difference": -0.3, "mean_absolute_difference_as_percent_of_the_mean_size": 16.5, "mean_absolute_difference_in_changes_between_members_as_percent_of_their_mean_size": null}, "LDA against r²SCAN+rVV10": {"on_each_member's_sign": {"agree": 6, "disagree": 0}, "on_each_pair's_order": {"agree": 0, "disagree": 0, "too_close_to_tell": 15}, "mean_difference": -0.102, "mean_absolute_difference_as_percent_of_the_mean_size": 5.6, "mean_absolute_difference_in_changes_between_members_as_percent_of_their_mean_size": null}, "one-shot HSE06 against r²SCAN+rVV10": {"on_each_member's_sign": {"agree": 6, "disagree": 0}, "on_each_pair's_order": {"agree": 0, "disagree": 0, "too_close_to_tell": 15}, "mean_difference": -0.323, "mean_absolute_difference_as_percent_of_the_mean_size": 17.8, "mean_absolute_difference_in_changes_between_members_as_percent_of_their_mean_size": null}, "HSE06 against r²SCAN+rVV10": {"on_each_member's_sign": {"agree": 4, "disagree": 0}, "on_each_pair's_order": {"agree": 0, "disagree": 0, "too_close_to_tell": 6}, "mean_difference": -0.322, "mean_absolute_difference_as_percent_of_the_mean_size": 17.8, "mean_absolute_difference_in_changes_between_members_as_percent_of_their_mean_size": null}}}, {"quantity": "the film's energy over the compound's usual crystal, in meV per cation", "methods_and_checks": ["Single points, in VASP unless another code is named, on r²SCAN+rVV10 structures that the learned potential PET-MAD searched, at 0 K with static nuclei. One-shot HSE06 is HSE06's energy and levels on r²SCAN+rVV10's orbitals, without self-consistency. r²SCAN+rVV10's bare surface energies, as means over Wulff shapes, against 17 measured on oxides, nearly all by calorimetry on powders: 28% off on average (our mark is 25%), and 7 are too large in size; the changes between them are 79% off (mark 50%), and 37 of 49 go the right way. This missed our marks. The measurements disagree too: monoclinic ZrO2 has 3.45 J/m² by its heat of solution (Radha et al., 2009), and 1.93 by that of adsorbing water (Drazin and Castro, 2015). r²SCAN+rVV10's shifts of the outer atoms, against 18 from diffraction on TiO2, Al2O3, MgO and ZnO: 64% off on average (our mark is 40%), and 12 are too large in size; 16 of 18 have the right sign. This missed our marks. A search with twice the effort, from another seed, found a lower form, by over 0.02 J/m², in 0 of 40 bare films that keep their phase. The largest gain was 0.00 J/m², or 0% of their mean surface energy. The records give the forms so found, but a film with no such start may have missed as much."], "members": [{"member": "4 layers", "r²SCAN+rVV10": 747.0, "r²SCAN": 721.5, "PBEsol": 590.6, "LDA": 621.5, "one-shot HSE06": 691.7, "HSE06": 690.6}, {"member": "5 layers", "r²SCAN+rVV10": 656.1, "r²SCAN": 643.4, "PBEsol": 513.8, "LDA": 534.8, "one-shot HSE06": 616.2, "HSE06": 615.1}, {"member": "6 layers", "r²SCAN+rVV10": 595.3, "r²SCAN": 591.3, "PBEsol": 462.8, "LDA": 476.8, "one-shot HSE06": 565.9, "HSE06": 564.8}, {"member": "8 layers", "r²SCAN+rVV10": 518.9, "r²SCAN": 526.1, "PBEsol": 398.8, "LDA": 404.5, "one-shot HSE06": 502.9, "HSE06": 501.8}, {"member": "9 layers", "r²SCAN+rVV10": 493.4, "r²SCAN": 504.4, "PBEsol": 377.2, "LDA": 380.6, "one-shot HSE06": 481.9}, {"member": "12 layers", "r²SCAN+rVV10": 442.2, "r²SCAN": 460.9, "PBEsol": 334.6, "LDA": 332.3, "one-shot HSE06": 439.9}], "agreement": {"margin": 3.0, "all methods": {"on_each_member's_sign": {"agree": 6, "disagree": 0}, "on_each_pair's_order": {"agree": 15, "disagree": 0}}, "r²SCAN against r²SCAN+rVV10": {"on_each_member's_sign": {"agree": 6, "disagree": 0}, "on_each_pair's_order": {"agree": 15, "disagree": 0}, "mean_difference": -0.883, "mean_absolute_difference_as_percent_of_the_mean_size": 2.3, "mean_absolute_difference_in_changes_between_members_as_percent_of_their_mean_size": 14.5}, "PBEsol against r²SCAN+rVV10": {"on_each_member's_sign": {"agree": 6, "disagree": 0}, "on_each_pair's_order": {"agree": 15, "disagree": 0}, "mean_difference": -129.0, "mean_absolute_difference_as_percent_of_the_mean_size": 22.4, "mean_absolute_difference_in_changes_between_members_as_percent_of_their_mean_size": 16.0}, "LDA against r²SCAN+rVV10": {"on_each_member's_sign": {"agree": 6, "disagree": 0}, "on_each_pair's_order": {"agree": 15, "disagree": 0}, "mean_difference": -117.0, "mean_absolute_difference_as_percent_of_the_mean_size": 20.3, "mean_absolute_difference_in_changes_between_members_as_percent_of_their_mean_size": 5.2}, "one-shot HSE06 against r²SCAN+rVV10": {"on_each_member's_sign": {"agree": 6, "disagree": 0}, "on_each_pair's_order": {"agree": 15, "disagree": 0}, "mean_difference": -25.7, "mean_absolute_difference_as_percent_of_the_mean_size": 4.5, "mean_absolute_difference_in_changes_between_members_as_percent_of_their_mean_size": 17.4}, "HSE06 against r²SCAN+rVV10": {"on_each_member's_sign": {"agree": 4, "disagree": 0}, "on_each_pair's_order": {"agree": 6, "disagree": 0}, "mean_difference": -36.2, "mean_absolute_difference_as_percent_of_the_mean_size": 5.8, "mean_absolute_difference_in_changes_between_members_as_percent_of_their_mean_size": 17.2}}}, {"quantity": "the film's gap, in eV", "methods_and_checks": ["Single points, in VASP unless another code is named, on r²SCAN+rVV10 structures that the learned potential PET-MAD searched, at 0 K with static nuclei. One-shot HSE06 is HSE06's energy and levels on r²SCAN+rVV10's orbitals, without self-consistency. The crystals' ionisation energies in HSE06, one-shot or self-consistent, against 9 from photoemission on oxides and GaN: 7% off on average (our mark is 10%), and 3 are too large in size; the changes between them are 71% off (mark 50%), and 24 of 27 go the right way. This missed our marks. A search with twice the effort, from another seed, found a lower form, by over 0.02 J/m², in 0 of 40 bare films that keep their phase. The largest gain was 0.00 J/m², or 0% of their mean surface energy. The records give the forms so found, but a film with no such start may have missed as much. One-shot gaps are wider than self-consistent ones by 10% in TiO2, 32% in CeO2, and within 5% of them in our other compounds that had both."], "members": [{"member": "4 layers", "r²SCAN+rVV10": 3.77, "one-shot HSE06": 4.42, "HSE06": 4.36}, {"member": "5 layers", "r²SCAN+rVV10": 3.8, "one-shot HSE06": 4.43, "HSE06": 4.36}, {"member": "6 layers", "r²SCAN+rVV10": 3.8, "one-shot HSE06": 4.43, "HSE06": 4.36}, {"member": "8 layers", "r²SCAN+rVV10": 3.79, "one-shot HSE06": 4.42, "HSE06": 4.34}, {"member": "9 layers", "r²SCAN+rVV10": 3.79, "one-shot HSE06": 4.42}, {"member": "12 layers", "r²SCAN+rVV10": 3.77, "one-shot HSE06": 4.4}], "agreement": {"margin": 0.05, "all methods": {"on_each_member's_sign": {"agree": 6, "disagree": 0}, "on_each_pair's_order": {"agree": 0, "disagree": 0, "too_close_to_tell": 15}}, "one-shot HSE06 against r²SCAN+rVV10": {"on_each_member's_sign": {"agree": 6, "disagree": 0}, "on_each_pair's_order": {"agree": 0, "disagree": 0, "too_close_to_tell": 15}, "mean_difference": 0.633, "mean_absolute_difference_as_percent_of_the_mean_size": 16.7, "mean_absolute_difference_in_changes_between_members_as_percent_of_their_mean_size": null}, "HSE06 against r²SCAN+rVV10": {"on_each_member's_sign": {"agree": 4, "disagree": 0}, "on_each_pair's_order": {"agree": 0, "disagree": 0, "too_close_to_tell": 6}, "mean_difference": 0.565, "mean_absolute_difference_as_percent_of_the_mean_size": 14.9, "mean_absolute_difference_in_changes_between_members_as_percent_of_their_mean_size": null}}}, {"quantity": "the crystal's ionisation energy through the film's faces, as their mean, in eV", "methods_and_checks": ["Single points, in VASP unless another code is named, on r²SCAN+rVV10 structures that the learned potential PET-MAD searched, at 0 K with static nuclei. One-shot HSE06 is HSE06's energy and levels on r²SCAN+rVV10's orbitals, without self-consistency. The crystals' ionisation energies in HSE06, one-shot or self-consistent, against 9 from photoemission on oxides and GaN: 7% off on average (our mark is 10%), and 3 are too large in size; the changes between them are 71% off (mark 50%), and 24 of 27 go the right way. This missed our marks. A search with twice the effort, from another seed, found a lower form, by over 0.02 J/m², in 0 of 40 bare films that keep their phase. The largest gain was 0.00 J/m², or 0% of their mean surface energy. The records give the forms so found, but a film with no such start may have missed as much. One-shot gaps are wider than self-consistent ones by 10% in TiO2, 32% in CeO2, and within 5% of them in our other compounds that had both."], "members": [{"member": "4 layers", "r²SCAN+rVV10": 4.81, "one-shot HSE06": 5.36, "HSE06": 5.21}, {"member": "5 layers", "r²SCAN+rVV10": 4.83, "one-shot HSE06": 5.39, "HSE06": 5.24}, {"member": "6 layers", "r²SCAN+rVV10": 4.84, "one-shot HSE06": 5.39, "HSE06": 5.24}, {"member": "8 layers", "r²SCAN+rVV10": 4.84, "one-shot HSE06": 5.39, "HSE06": 5.25}, {"member": "9 layers", "r²SCAN+rVV10": 4.85, "one-shot HSE06": 5.41}, {"member": "12 layers", "r²SCAN+rVV10": 4.85, "one-shot HSE06": 5.41}], "agreement": {"margin": 0.05, "all methods": {"on_each_member's_sign": {"agree": 6, "disagree": 0}, "on_each_pair's_order": {"agree": 0, "disagree": 0, "too_close_to_tell": 15}}, "one-shot HSE06 against r²SCAN+rVV10": {"on_each_member's_sign": {"agree": 6, "disagree": 0}, "on_each_pair's_order": {"agree": 0, "disagree": 0, "too_close_to_tell": 15}, "mean_difference": 0.555, "mean_absolute_difference_as_percent_of_the_mean_size": 11.5, "mean_absolute_difference_in_changes_between_members_as_percent_of_their_mean_size": null}, "HSE06 against r²SCAN+rVV10": {"on_each_member's_sign": {"agree": 4, "disagree": 0}, "on_each_pair's_order": {"agree": 0, "disagree": 0, "too_close_to_tell": 6}, "mean_difference": 0.405, "mean_absolute_difference_as_percent_of_the_mean_size": 8.4, "mean_absolute_difference_in_changes_between_members_as_percent_of_their_mean_size": null}}}, {"quantity": "the mean surface stress, in N/m", "methods_and_checks": ["Single points, in VASP unless another code is named, on r²SCAN+rVV10 structures that the learned potential PET-MAD searched, at 0 K with static nuclei. One-shot HSE06 is HSE06's energy and levels on r²SCAN+rVV10's orbitals, without self-consistency. It hasn't been checked against measurements. A search with twice the effort, from another seed, found a lower form, by over 0.02 J/m², in 0 of 40 bare films that keep their phase. The largest gain was 0.00 J/m², or 0% of their mean surface energy. The records give the forms so found, but a film with no such start may have missed as much."], "members": [{"member": "4 layers", "r²SCAN+rVV10": 6.16}, {"member": "5 layers", "r²SCAN+rVV10": 6.18}, {"member": "6 layers", "r²SCAN+rVV10": 6.13}, {"member": "8 layers", "r²SCAN+rVV10": 6.13}, {"member": "9 layers", "r²SCAN+rVV10": 6.25}, {"member": "12 layers", "r²SCAN+rVV10": 6.26}]}]}